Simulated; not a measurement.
{"formula": "MoSeS", "space_group": "R3m", "property": "point defect", "of": {"defect": "S vacancy"}, "method": {"name": "r²SCAN+rVV10 supercell at one k-point, searched from several starting structures in PBEsol, corrected for its size, and set against HSE06's band edges", "program": "VASP 6.6.1, with our DFT code for the band edges and the permittivity, and pydefect 0.10.1 for the correction", "known_error": "Seven anion vacancies' levels were 0.6 eV from measured ones on average; formation energies were 0.5 eV off for Schottky and Frenkel pairs, nearly all in halides, and a like calculation of neutral oxygen vacancies was 0.8 eV off."}, "notes": ["Charges from +2 to −2 were calculated, in a supercell of 48 atoms whose images lie 9.8 Å apart. There, at one mean-value k-point, away from Γ, VASP relaxed ten defect structures with PBEsol, and then, with r²SCAN+rVV10, the best at each charge that the defect held. A relaxation stops, often at its first step in the second functional, once it is predicted to gain under 4 meV more in the first or 8 meV in the second, and that gain is counted. One that runs out of steps may have up to 50 meV left. The size correction (after Kumagai and Oba) uses a static permittivity of 6.6 to 16.0 by axis."], "caution": "Some of these results are doubtful; see the notes after them.", "structure": {"cell": {"a": 3.241, "c": 19.07}, "sites": [["Mo", "3a", 0, 0, 0], ["Se", "3a", 0, 0, 0.2447], ["S", "3a", 0, 0, 0.4131]], "relaxed_in": "r²SCAN+rVV10", "starting_structure": "a calculated one from the Open Quantum Materials Database"}, "values": {"host_band_gap_eV": 1.38, "stable_charges": [0, -1, -2], "transition_levels": [{"charges": "0/-1", "above_valence_band_eV": 0.88, "below_conduction_band_eV": 0.49}, {"charges": "-1/-2", "above_valence_band_eV": 1.31, "below_conduction_band_eV": 0.06}], "formation_energy_with_fermi_level_at_valence_band_top_eV": {"+1": 2.25, "0": 1.78, "-1": 2.66, "-2": 3.97}, "formation_energy_with_fermi_level_in_mid_gap_eV": 1.78, "growth_for_these_energies": {"favours_the_defect": "most", "chemical_potentials_from_elements_at_0_K_eV": {"S": -1.49}, "in_equilibrium_with": ["the phases into which the crystal would decompose, in its place", "elemental Mo", "solid Mo₃Se₄S₂ from our own calculations"]}, "opposite_growth": {"chemical_potentials_from_elements_at_0_K_eV": {"S": -0.35}, "in_equilibrium_with": ["the phases into which the crystal would decompose, in its place", "elemental Se", "solid MoS₂ from the Materials Project"], "adds_to_formation_energy_eV": 1.13}, "unpaired_electrons": {"0": 0, "-1": 1, "-2": 2}, "capture_of_a_carrier": {"charge_before": -1, "captures": "hole", "zero_phonon_line_eV": 0.88, "relaxation_energy_eV": 0.07, "mean_phonon_energy_meV": null, "huang_rhys_factor": null, "classical_barrier_to_nonradiative_capture_eV": null, "emission_peak_if_radiative_eV": 0.82, "emission_width_at_300_K_eV": 0.14}}, "ground_state": {"method": "r²SCAN+rVV10", "program": "our DFT code", "energy_above_hull_meV_per_atom": 7, "magnetic_order": "none"}, "notes_on_the_results": {"notes": ["Aligned by the mean electrostatic potential, HSE06's valence-band top lies 0.24 eV below r²SCAN+rVV10's, and its conduction-band bottom 0.19 eV above r²SCAN+rVV10's, whose gap is 0.94 eV with the supercell's settings. Unless it is said below, a deep level stays put while those edges move, so its depth changes by that edge's shift.", "No positive state was found to be stable in the gap (though the crossing (+1/0) lies only 0.47 eV inside the valence band).", "At a charge of 0, its 3 nearest Mo (at first 2.41 Å away) move by under 0.05 Å on average. At a charge of −1, with one unpaired electron and 70% of the atoms' spin on two Mo, its 3 nearest Mo (at first 2.41 Å away) move about 0.05 Å outwards. At a charge of −2, with two unpaired electrons and 79% of the atoms' spin on three Mo, its 3 nearest Mo (at first 2.41 Å away) move about 0.05 Å outwards.", "These energies put the crystal 7 meV per atom above its competing phases of other formulas, which is within the functional's error, so it is taken as level with them, which narrows the chemical potentials' range or fixes them.", "At a charge of −1 the defect can capture a hole from the valence-band top, which frees 0.88 eV. The atoms then move, by 1.2 amu^½ Å in mass-weighted distance, and give 0.07 eV to phonons, so the emission peaks at 0.82 eV. They relax too little within the cell for the phonons' energy to be told from noise, but by a classical estimate the band is 0.14 eV wide at half its height at 300 K. As it came, that energy is 25 meV, for a Huang–Rhys factor of 2.7, which is only for information. The two states' parabolas cross 2.5 eV up, which is the classical barrier to capture without light. Any error in HSE06's gap passes into these energies. With so little relaxation the barrier can't be told from noise either. In our tests in GaN, this method's emission peaks were 0.15 to 0.9 eV too low.", "That near the conduction-band bottom, and at so high a charge, (−1/−2) may not lie in the gap at all, given the error of the correction for the cell's size.", "With the Fermi level at the valence-band top, the formation energy is 3.06 eV at a charge of +2. By these runs that charge is never stable, and in a larger cell the defect may not keep it.", "At a charge of +1, where it isn't stable, the last carriers may be the band's own, which only so small a cell holds near the defect. The level (−1/−2) lies inside r²SCAN's own conduction band, and would leave the gap if it moved with that edge to HSE06's. Each charge's spin was chosen in PBEsol, at a k-point that splits degenerate levels, so a higher one may be the true one.", "The remaining notes are on the crystal's structure and ground state.", "At its size, the gap in r²SCAN+rVV10 is typically 20 to 40% too narrow, by our tests, and can be under half the real one."]}, "run_times": {"this_property": ["Our DFT code, r²SCAN single point, 2 runs (3 atoms): 3 s (196 k-points) and 4 s (722 k-points) on 4 vCPUs (AMD EPYC).", "Our DFT code, r²SCAN single point with band energies, 3 runs (3 atoms): from 4 s (196 k-points, bands at 37 k-points) to 6 s (432 k-points, bands at 4 k-points) on 4 vCPUs (AMD EPYC), summing to 16 s.", "Our DFT code, HSE06 single point with band energies (3 atoms, 432 k-points, bands at 3 k-points): 39 s on 16 vCPUs (AMD EPYC).", "Our DFT code, r²SCAN DFPT Γ-point phonons, permittivity and Born charges with their ground state (3 atoms, 338 k-points, further k-points of its own for the field's response): 28 s on 4 vCPUs (AMD EPYC).", "pydefect, finite-size charge corrections, 13 runs: 1 to 3 s each on 4 vCPUs (AMD EPYC), summing to 23 s.", "Its runs, timed or not, include those on the perfect crystal, and any on an element, but not those behind its hull of competing phases."]}}